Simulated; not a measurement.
{"formula": "MnTaMoO6", "space_group": "P4_2nm", "property": "infrared spectrum", "method": {"name": "r²SCAN+U (U = 1.7 eV on Mn and 2.7 eV on Mo), from the harmonic vibrations at Γ and the Born charges, with those charges from Berry phases, and with the electronic permittivity in HSE06", "program": "dft", "known_error": "In our tests of r²SCAN on 200 measured infrared and Raman lines of 41 crystals, half of the frequencies were within 1.6% and nine in ten within 7%, soft ones worst, but no intensity was compared with a measurement; none of those tests was on a magnet."}, "notes": ["In our tests HSE06's electronic permittivity was 5% below the measured one in MnO, and 7 to 25% below PBEsol+U's in four oxides.", "By symmetry, the optical modes are 3B1 + 9B2, seen in Raman spectra alone; 8A1 + 14E, seen in both Raman and infrared spectra; and 3A2, seen in neither.", "Only a few kinds of bond are examined in naming a mode's motion, so it may also stretch others.", "The lines are at their harmonic, transverse frequencies. Stability away from Γ wasn't calculated. Intensities are areas, averaged over directions and for a mole of the formula as it's written. A relative one has the largest as 100, and is null where symmetry forbids the line. Brackets give the direction of the field that is absorbed. Only the main shares of the kinetic energy are given.", "The values leave out spin–orbit coupling.", "The remaining notes are on the crystal's structure and ground state.", "The gap in r²SCAN+U may be too narrow, but a U on Mo or W can also open a gap in a crystal that is really a metal.", "r²SCAN+U can choose the wrong magnetic order, or give one to a crystal that really has none."], "structure": {"cell": {"a": 4.704, "c": 9.413}, "sites": [["Mn", "2a", 0, 0, 0], ["Ta", "2a", 0, 0, 0.3401], ["Mo", "2a", 0, 0, 0.6674], ["O", "4c", 0.1888, 0.1888, 0.4999], ["O", "4c", 0.2076, 0.2076, 0.8238], ["O", "4c", 0.2142, 0.2142, 0.1812]], "relaxed_in": "r²SCAN+U (U = 1.7 eV on Mn and 2.7 eV on Mo)", "starting_structure": "a calculated one from the Alexandria database"}, "values": {"infrared_active_lines": 22, "strongest_line_cm-1": 492, "its_intensity_km_per_mol": 4596, "total_intensity_km_per_mol": 16399, "highest_polar_longitudinal_frequency_cm-1": 843, "lines": [{"frequency_cm-1": 54, "symmetry": "E (⊥ c)", "relative_intensity": 7, "raman_active": true, "kinetic_energy": "Ta 75%, Mo 19%"}, {"frequency_cm-1": 113, "symmetry": "B2", "relative_intensity": null, "raman_active": true, "kinetic_energy": "Ta 55%, Mn 22%, Mo 17%"}, {"frequency_cm-1": 126, "symmetry": "E (⊥ c)", "relative_intensity": 7, "raman_active": true, "kinetic_energy": "Mn 77%, Mo 16%"}, {"frequency_cm-1": 134, "symmetry": "B1", "relative_intensity": null, "raman_active": true, "kinetic_energy": "O 100%"}, {"frequency_cm-1": 151, "symmetry": "E (⊥ c)", "relative_intensity": 36, "raman_active": true, "kinetic_energy": "O 66%, Ta 16%, Mo 16%"}, {"frequency_cm-1": 201, "symmetry": "B2", "relative_intensity": null, "raman_active": true, "kinetic_energy": "Mn 34%, Ta 34%, O 17%"}, {"frequency_cm-1": 203, "symmetry": "A2", "relative_intensity": null, "raman_active": false, "kinetic_energy": "O 100%"}, {"frequency_cm-1": 206, "symmetry": "E (⊥ c)", "relative_intensity": 14, "raman_active": true, "kinetic_energy": "Mn 40%, O 31%, Mo 16%"}, {"frequency_cm-1": 211, "symmetry": "A1 (∥ c)", "relative_intensity": 4, "raman_active": true, "kinetic_energy": "Ta 44%, Mn 44%"}, {"frequency_cm-1": 229, "symmetry": "A2", "relative_intensity": null, "raman_active": false, "kinetic_energy": "O 100%"}, {"frequency_cm-1": 233, "symmetry": "E (⊥ c)", "relative_intensity": 40, "raman_active": true, "kinetic_energy": "O 54%, Mn 20%, Ta 17%"}, {"frequency_cm-1": 237, "symmetry": "A1 (∥ c)", "relative_intensity": 27, "raman_active": true, "kinetic_energy": "Mn 42%, O 34%"}, {"frequency_cm-1": 252, "symmetry": "B2", "relative_intensity": null, "raman_active": true, "kinetic_energy": "Mo 44%, Mn 40%, O 16%"}, {"frequency_cm-1": 274, "symmetry": "E (⊥ c)", "relative_intensity": 0, "raman_active": true, "kinetic_energy": "Mo 39%, O 24%, Mn 21%"}, {"frequency_cm-1": 290, "symmetry": "E (⊥ c)", "relative_intensity": 0, "raman_active": true, "kinetic_energy": "O 90%"}, {"frequency_cm-1": 298, "symmetry": "E (⊥ c)", "relative_intensity": 20, "raman_active": true, "kinetic_energy": "O 37%, Mo 35%, Mn 19%"}, {"frequency_cm-1": 311, "symmetry": "B1", "relative_intensity": null, "raman_active": true, "kinetic_energy": "O 100%"}, {"frequency_cm-1": 317, "symmetry": "A1 (∥ c)", "relative_intensity": 44, "raman_active": true, "kinetic_energy": "Mo 53%, O 45%"}, {"frequency_cm-1": 379, "symmetry": "E (⊥ c)", "relative_intensity": 0, "raman_active": true, "kinetic_energy": "O 92%"}, {"frequency_cm-1": 406, "symmetry": "B2", "relative_intensity": null, "raman_active": true, "kinetic_energy": "O 97%"}, {"frequency_cm-1": 406, "symmetry": "B1", "relative_intensity": null, "raman_active": true, "kinetic_energy": "O 100%"}, {"frequency_cm-1": 410, "symmetry": "E (⊥ c)", "relative_intensity": 0, "raman_active": true, "kinetic_energy": "O 88%"}, {"frequency_cm-1": 412, "symmetry": "A1 (∥ c)", "relative_intensity": 5, "raman_active": true, "kinetic_energy": "O 93%"}, {"frequency_cm-1": 425, "symmetry": "A2", "relative_intensity": null, "raman_active": false, "kinetic_energy": "O 100%"}, {"frequency_cm-1": 444, "symmetry": "E (⊥ c)", "relative_intensity": 3, "raman_active": true, "kinetic_energy": "O 97%", "motion": "stretches Mo–O and Ta–O"}, {"frequency_cm-1": 468, "symmetry": "B2", "relative_intensity": null, "raman_active": true, "kinetic_energy": "O 84%"}, {"frequency_cm-1": 492, "symmetry": "E (⊥ c)", "relative_intensity": 100, "raman_active": true, "kinetic_energy": "O 96%", "motion": "stretches Mo–O"}, {"frequency_cm-1": 515, "symmetry": "A1 (∥ c)", "relative_intensity": 13, "raman_active": true, "kinetic_energy": "O 100%", "motion": "stretches Mo–O"}, {"frequency_cm-1": 562, "symmetry": "E (⊥ c)", "relative_intensity": 25, "raman_active": true, "kinetic_energy": "O 99%", "motion": "stretches Ta–O and Mo–O"}, {"frequency_cm-1": 593, "symmetry": "B2", "relative_intensity": null, "raman_active": true, "kinetic_energy": "O 98%", "motion": "stretches Ta–O and Mo–O"}, {"frequency_cm-1": 600, "symmetry": "E (⊥ c)", "relative_intensity": 3, "raman_active": true, "kinetic_energy": "O 93%", "motion": "stretches Ta–O"}, {"frequency_cm-1": 615, "symmetry": "A1 (∥ c)", "relative_intensity": 0, "raman_active": true, "kinetic_energy": "O 99%", "motion": "stretches Ta–O and Mo–O"}, {"frequency_cm-1": 623, "symmetry": "B2", "relative_intensity": null, "raman_active": true, "kinetic_energy": "O 91%", "motion": "stretches Mo–O"}, {"frequency_cm-1": 655, "symmetry": "A1 (∥ c)", "relative_intensity": 4, "raman_active": true, "kinetic_energy": "O 98%", "motion": "stretches Ta–O"}, {"frequency_cm-1": 696, "symmetry": "B2", "relative_intensity": null, "raman_active": true, "kinetic_energy": "O 93%", "motion": "stretches Ta–O"}, {"frequency_cm-1": 829, "symmetry": "A1 (∥ c)", "relative_intensity": 2, "raman_active": true, "kinetic_energy": "O 100%", "motion": "stretches Ta–O and Mo–O"}, {"frequency_cm-1": 847, "symmetry": "B2", "relative_intensity": null, "raman_active": true, "kinetic_energy": "O 98%", "motion": "stretches Ta–O and Mo–O"}]}, "ground_state": {"method": "r²SCAN+U", "program": "dft", "energy_above_hull_meV_per_atom": 41, "magnetic_order": "antiferromagnetic"}, "notes_on_the_results": {"notes": ["The Born charges, as means over directions and each element's atoms, are 2.68 for Mn, 7.79 for Ta, 7.33 for Mo and −2.97 for O. A line's dipole needn't follow from the mean Born charges, since their principal values run from 5.76 to 9.24 for Mo and from −6.36 to −1.28 for O."]}, "run_times": {"this_property": ["r²SCAN+U finite-difference Γ-point phonons with their ground state (36 atoms, 75 k-points, spin-polarised): 25 min on 16 vCPUs (Intel Xeon).", "r²SCAN+U single point with Berry-phase polarisation, 22 runs (36 atoms, 6×6×6 k-mesh, spin-polarised): 60 s to 8.8 min each on 16 vCPUs, summing to 94 min.", "HSE06 single point (36 atoms, 32 k-points, spin-polarised): 14 min on 16 vCPUs (Intel Xeon).", "HSE06 DFPT permittivity and Born charges with their ground state (36 atoms, 32 k-points, further k-points of its own for the field's response, spin-polarised): 12 min on 32 vCPUs (Intel Xeon).", "Together these used 42 vCPU-hours."]}}